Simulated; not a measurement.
{"formula": "Ba2TmNbO6", "space_group": "Fm-3m", "property": "point defect", "of": {"defect": "interstitial H"}, "method": {"name": "r²SCAN supercell at one k-point, searched from several starting structures in PBEsol, relaxed in VASP, given its energies by single points in our DFT code, corrected for its size, and set against HSE06's band edges", "program": "VASP 6.6.1 for the supercells' structures, with our DFT code for their energies, our DFT code for the band edges and the permittivity, and pydefect 0.10.1 for the correction", "known_error": "Hydrogen's levels were 0.07 eV from measured ones on average in eight semiconductors, though in wide gaps it came out deep where a shallow state is also seen; formation energies were 0.5 eV off for Schottky and Frenkel pairs, nearly all in halides, and a like calculation of neutral oxygen vacancies was 0.8 eV off. All those tests but the oxygen vacancies' had VASP's energies for the supercells, and not our DFT code's. The cells weren't relaxed again in our DFT code, which would usually change the energies only slightly."}, "notes": ["Charges from +1 to −1 were calculated, in a supercell of 60 atoms whose images lie 10.3 Å apart. There, at one mean-value k-point, away from Γ, VASP relaxed nine defect structures with PBEsol, and then, with r²SCAN, the best at each charge that the defect held. A relaxation stops, often at its first step in the second functional, once it is predicted to gain under 4 meV more in the first or 8 meV in the second, and that gain is counted. One that runs out of steps may have up to 50 meV left. The size correction (after Kumagai and Oba) uses a static permittivity of 45.", "Aligned by the mean electrostatic potential, HSE06's valence-band top lies 0.72 eV below r²SCAN's, and its conduction-band bottom 0.32 eV above r²SCAN's, whose gap is 3.46 eV with the supercell's settings. The 4f electrons of Tm are held in the core, so any band edge, level or trapping that they would bring is left out. Unless it is said below, a deep level stays put while those edges move, so its depth changes by that edge's shift.", "Only its likeliest places were calculated, so a lower one may have been missed. Only the nearest neighbours are listed, so longer bonds may be left out. In such a compound of Nb, HSE06's gap may be too wide as well as too narrow, and the levels' depths err with it. The edges' error also passes into the formation energies of charged states, and of those with a shallow or localised carrier.", "The remaining notes are on the crystal's structure and ground state.", "Tm is calculated as trivalent, with its 4f electrons held in the core, so their moment and levels are left out. Its PAW file is pslibrary's, regenerated with an added f projector that was set by agreement with VASP.", "Tm's empty 4f level may really lie below the conduction band, and narrow the gap.", "The gap in r²SCAN is usually too narrow, unless a real 4f level lies inside it."], "caution": "Some of these results are doubtful; see the notes after them.", "structure": {"cell": {"a": 8.396}, "sites": [["Ba", "8c", 0.25, 0.25, 0.25], ["Tm", "4a", 0, 0, 0], ["Nb", "4b", 0.5, 0.5, 0.5], ["O", "24e", 0.2622, 0, 0]], "relaxed_in": "r²SCAN", "starting_structure": "a calculated one from the Materials Project"}, "values": {"host_band_gap_eV": 4.5, "stable_charges": [1, -1], "transition_levels": [{"charges": "+1/-1", "above_valence_band_eV": 3.94, "below_conduction_band_eV": 0.55}], "formation_energy_with_fermi_level_at_valence_band_top_eV": {"+1": -1.59, "-1": 6.3}, "formation_energy_with_fermi_level_in_mid_gap_eV": 0.66, "growth_for_these_energies": {"favours_the_defect": "most", "chemical_potentials_from_elements_at_0_K_eV": {"H": -0.71}, "in_equilibrium_with": ["H₂ gas at 1000 K and 1 bar"]}}, "ground_state": {"method": "r²SCAN", "program": "our DFT code", "energy_above_hull_meV_per_atom": 0, "magnetic_order_without_4f_moments": "none"}, "notes_on_the_results": {"notes": ["The formation energies and levels are from single points in our DFT code with r²SCAN, at the same k-point, on the structures that VASP relaxed: the perfect cell's and the defect's at charges of +1 and −1, and also as the trapped electron distorts it. The elements' energies are our DFT code's too, as the chemical potentials are. The structures, the spins, the orbitals that decide which states count and the relaxation that follows a capture are VASP's. So are r²SCAN's own gap and band edges above. Our DFT code holds the 4f electrons of Tm in the core too, with an f projector that was set by agreement with VASP.", "The level (+1/−1) takes more than one electron at once (negative U), and there the charge 0 lies 0.14 eV higher with its electron self-trapped (and its self-interaction taken out).", "At a charge of +1, it has 1 O at 0.98 Å. At a charge of −1, it has 1 Nb at 1.84 Å, 2 O at 2.14 Å and 2 Ba at 2.45 Å.", "The following capture's numbers are only for information, and aren't settled, since one of its two states is never stable. At a charge of 0 the defect can capture a hole from the valence-band top, which frees 4.08 eV. The atoms then move, by 2.2 amu^½ Å in mass-weighted distance, and give 0.94 eV to phonons, so the emission peaks at 3.14 eV. Of that relaxation, 0.36 eV is the correction for the cell's size, mostly for the ions' polarisation beyond it. The motion and its forces are only those within the cell. By the forces that set off that motion, the phonons' mean energy is 79 meV, and so the Huang–Rhys factor is 12. That makes the band 0.64 eV wide at half its height in the cold, and 0.67 eV at 300 K. The two states' parabolas cross 2.6 eV up, which is the classical barrier to capture without light. Any error in HSE06's gap passes into these energies. This capture is at the level (+1/0), 4.08 eV above the valence-band top and 0.42 eV below the conduction-band bottom. That isn't among the levels above, since the state at a charge of 0 misses being stable by 0.14 eV where it comes nearest. In that state the electron traps itself. 74% of its orbital is on one Nb. The Nb's 6 bonds to O, of 1.89 to 2.24 Å, change by between −0.02 and +0.10 Å.", "With the Fermi level at the valence-band top, the formation energy is 2.49 eV at a charge of 0. By these runs that charge is never stable.", "H₂ is taken as no richer than at 1000 K and 1 bar, and all else is at 0 K. Steam and hydrogen's other gaseous compounds are counted only as solids at 0 K, so in a crystal that hydrogen reduces easily the true formation energy is higher. With the Fermi level less than 1.59 eV above the valence-band top its energy is below zero, so it would form until it had pushed the Fermi level back.", "Another form of this crystal is 1 meV per atom lower, so this one may be unstable to a distortion that this supercell can't hold."]}, "run_times": {"this_property": ["Our DFT code, r²SCAN single point (10 atoms, 4×4×4 k-mesh): 6 s on 4 vCPUs (AMD EPYC).", "Our DFT code, HSE06 single point (10 atoms, 4×4×4 k-mesh): 11 s on 16 vCPUs (AMD EPYC).", "Our DFT code, r²SCAN single point with band energies (10 atoms, 5×5×5 k-mesh, bands at 4 k-points): 5 s on 4 vCPUs (AMD EPYC).", "Our DFT code, r²SCAN DFPT Γ-point phonons, permittivity and Born charges with their ground state (10 atoms, 4×4×4 k-mesh, 4×4×4 k-mesh for the field's response in a reduced basis, 8×8×8 k-mesh for the sum of the electric susceptibility): 3.4 min on 4 vCPUs (AMD EPYC).", "pydefect, finite-size charge corrections, 16 runs: 2 to 4 s each on 4 vCPUs (AMD EPYC), summing to 43 s.", "Our DFT code, r²SCAN single point, 4 runs (1 k-point): from 14 s (60 atoms) to 18 s (61 atoms, charged cell) on 16 vCPUs (Intel Xeon), summing to 67 s.", "Our DFT code, r²SCAN single point with band energies (10 atoms, 5×5×5 k-mesh, bands at 16 k-points): 9 s on 16 vCPUs (Intel Xeon).", "Its runs, timed or not, include those on the perfect crystal, and any on an element, but not those behind its hull of competing phases."]}}